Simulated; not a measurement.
{"formula": "BaLa2TiO5", "space_group": "Immm", "property": "altermagnetism and spin splitting", "method": {"name": "r²SCAN+U (U = 1.4 eV on Ti)", "program": "dft", "known_error": "Its classing of a given order agreed with a second analysis for all 137 antiferromagnets in our tests, so it is as sure as the calculated order and structure."}, "notes": ["These values belong to the calculated collinear order, which may well not be the real one, and another order would have others.", "The remaining notes are on the crystal's structure and ground state.", "r²SCAN+U can choose the wrong magnetic order, or give one to a crystal that really has none.", "A U can give moments to a compound with one d electron that really has none, as it does the metal SrVO₃, and VO₂, whose ions really pair."], "caution": "The crystal's structure or ground state is in some doubt; see the notes after the results.", "structure": {"cell": {"a": 4.016, "b": 6.085, "c": 11.538}, "sites": [["Ba", "2a", 0, 0, 0], ["La", "4j", 0.5, 0, 0.2878], ["Ti", "2c", 0.5, 0.5, 0], ["O", "2d", 0.5, 0, 0.5], ["O", "8l", 0, 0.2321, 0.3679]], "relaxed_in": "r²SCAN+U (U = 1.4 eV on Ti)", "starting_structure": "a calculated one from the Open Quantum Materials Database"}, "values": {"is_altermagnet": false, "largest_spin_moment_within_a_sphere_μB": 0.6}, "ground_state": {"method": "r²SCAN+U", "program": "dft", "energy_above_hull_meV_per_atom": 42, "magnetic_order": "antiferromagnetic"}, "notes_on_the_results": {"notes": ["In the calculated order, spins are opposed in all of the Ti–Ti pairs at 4.02 Å. The real crystal's pattern can be another.", "It isn't an altermagnet, since a translation takes one spin's atoms to the other's, which makes the two spins' bands the same at every k-point. None of the orders that were searched is one.", "The remaining notes are on the crystal's structure and ground state.", "The lowest calculated mixture of competing phases rests on the fitted energy of Ti, with which that metal's compounds are usually off by 0.1 eV for each of its atoms, and seldom by over 0.3. Alloys and other metal-rich compounds of Ti are left out in r²SCAN+U, and one of them might lower the mixture.", "The crystal comes out as a metal with its U, which suits insulators: a U favours moments, and an order of charges or orbitals that would open a gap can be missed."]}}